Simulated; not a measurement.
{"formula": "SrGeO3", "space_group": "Pm-3m", "property": "the electronic and static permittivities, Born charges and optical vibrations at Γ", "method": {"name": "the dielectric response, starting from the crystal as relaxed in revPBE+D3", "program": "our DFT code", "run_in": "revPBE+D3", "as_run": ["Our DFT code calculated the response to a field and the vibrations at Γ by perturbation theory in revPBE+D3, for the relaxed crystal. The k-mesh may be coarse for the vibrations. It wasn't refined further, since a small error in their forces would change the static permittivity by under 4%."], "by_quantity": ["birefringence: revPBE+D3, of the electrons alone, at long wavelengths; in size", "refractive index: revPBE+D3, of the electrons alone, at long wavelengths"], "in_general": "Perturbation theory gives the electronic permittivity and, except in most magnets, the Born charges. Where it can't take the ground state's functional, another stands in. Harmonic vibrations give the ions' part. Against measurements, r²SCAN's electronic permittivity was typically 5% off (HSE06's 2%), at worst 31% high or 66% low, and the top frequency 3%. Across 120 crystals, r²SCAN's static permittivity was typically 4% off below 20, and 21% above. Our DFT code gives the electrons' response and force constants. A repeat uses VASP. Our own scripts take slopes where runs give only forces or Berry phases, impose symmetry and sum rules, find the modes, and apply Gonze and Lee's formulas.", "caveats": ["In our tests r²SCAN's ε∞ was 7% above measurement in GaAs, but 29% in Cu₂O, whose band edge has d states."]}, "notes": ["Our DFT code calculated the response to a field and the vibrations at Γ by perturbation theory in revPBE+D3, for the relaxed crystal. The k-mesh may be coarse for the vibrations. It wasn't refined further, since a small error in their forces would change the static permittivity by under 4%."], "caution": "Some of these results are doubtful; see the notes after them.", "values": {"electronic_permittivity": 5.1, "static_permittivity": 24.1, "refractive_index": 2.259, "birefringence": 0, "lowest_optical_vibration_at_Γ_in_cm⁻¹": 168, "highest_vibration_at_Γ_without_the_longitudinal_shift_in_cm⁻¹": 592, "highest_vibration_at_Γ_with_the_longitudinal_shift_in_cm⁻¹": 721}, "structure": {"cell": {"a": 3.828}, "sites": [["Sr", "1a", 0, 0, 0], ["Ge", "1b", 0.5, 0.5, 0.5], ["O", "3c", 0, 0.5, 0.5]], "relaxed_in": "revPBE+D3", "starting_structure": "a measured one from the Crystallography Open Database"}, "notes_on_the_results": {"notes": ["Electronic permittivity ε∞, with the ions held: 5.10. Well below the gap and above the vibrations, the mean gives a refractive index of 2.259. In revPBE+D3, whose gaps are usually too narrow, the least direct gap is only 0.87 eV, so the index and the figures that follow from it may be too large. In our tests r²SCAN's ε∞ was 7% above measurement in GaAs, but 29% in Cu₂O, whose band edge has d states.", "Born charges in e, as means over directions: Sr +2.60, Ge +4.60, O −2.40 (principal values −3.85, −1.67 and −1.67).", "Static permittivity, with the ions free and the cell held: 24.1. Of the 19.0 that the ions add to the mean, 13.2 comes from the vibration at 245 cm⁻¹ (kinetic energy 63% O and 37% Ge) and 4.28 from that at 168 cm⁻¹ (58% Sr, 25% Ge and 17% O). The polar vibrations' mean frequency, weighted by what each adds and taken over inverse squares, is 225 cm⁻¹.", "Optical vibrations at Γ, without the longitudinal shift, in cm⁻¹: 168* (×3), 245* (×3), 259 (×3), 592* (×3). Those marked * are infrared-active. The lowest one's kinetic energy is 58% Sr, 25% Ge and 17% O, and the highest one's 96% O. With the field that a long polar wave brings, the highest frequency in any direction is 721 cm⁻¹, and that vibration's kinetic energy is 87% O and 12% Ge."], "on_the_method": {"caveats": ["In revPBE+D3, whose gaps are usually too narrow, the least direct gap is only 0.87 eV, so the index and the figures that follow from it may be too large."]}}, "run_times": {"this_calculation": ["Our DFT code, revPBE+D3 DFPT Γ-point phonons, permittivity and Born charges with their ground state (5 atoms, 500 k-points, 1,372-point k-mesh for the density and further k-points of its own for the field's response): 35 s on 4 vCPUs (AMD EPYC)."]}}